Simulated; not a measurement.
{"formula": "RbScGeBr6", "space_group": "P312", "property": "Bader charges", "method": {"name": "r²SCAN+rVV10, with Bader's analysis of the density", "program": "our DFT code", "known_error": "In our tests on over 100 crystals, our DFT code's and VASP's mean charges of an element differed by 0.01 e in the median, and by about 0.3 e at most, in perchlorates, where our DFT code's match a calculation with all the electrons."}, "notes": ["A Bader charge is not an oxidation state: in a salt it's usually smaller, and in an alloy it also counts how the atoms share the space.", "Our own script averages the atoms' charges, and gives any maximum of the density on a bond between two like atoms of a non-metal or metalloid to those atoms.", "The remaining notes are on the crystal's structure and ground state.", "The gap of a halide in r²SCAN+rVV10 is typically 25 to 35% too narrow, by our tests."], "values": {"mean_charges_e": {"Rb": 0.86, "Sc": 1.92, "Ge": 1.04, "Br": -0.64}, "mean_basin_volumes_Å3": {"Rb": 29.4, "Sc": 10.4, "Ge": 17.3, "Br": 40.5}}, "structure": {"cell": {"a": 7.058, "c": 7.312}, "sites": [["Rb", "1a", 0, 0, 0], ["Sc", "1d", "1/3", "2/3", 0.5], ["Ge", "1f", "2/3", "1/3", 0.5], ["Br", "6l", 0.0143, 0.3781, 0.7123]], "relaxed_in": "r²SCAN+rVV10", "starting_structure": "a calculated one from the Alexandria database"}, "ground_state": {"method": "r²SCAN+rVV10", "program": "our DFT code", "energy_above_hull_meV_per_atom": 34, "magnetic_order": "none"}, "notes_on_the_results": {"notes": ["The basins leave out 5% of the cell, where the density is under 0.001 electrons per bohr³."]}, "run_times": {"this_property": ["Our DFT code, r²SCAN+rVV10 single point with Bader charges (9 atoms, 150 k-points): 31 s on 4 vCPUs (Intel Xeon)."]}}